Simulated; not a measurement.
{"formula": "Rb6O2Se", "space_group": "P31m", "property": "relaxed structure and formation energy", "method": {"name": "r²SCAN+rVV10", "program": "dft"}, "notes": ["The hull is built from a list of measured and predicted phases of these elements, in the same method. Most of those were relaxed by a learned potential and then loosely by DFT, which in a few left the potential's cell as it was.", "A label such as Rb1 counts that element's sites, in the structure's order.", "The formation energy is relative to bcc Rb, O₂ molecules and trigonal Se.", "The gap in r²SCAN+rVV10 is typically 20 to 30% too narrow, by our tests."], "caution": "Some of these results are doubtful; see the notes after them.", "structure": {"cell": {"a": 7.327, "c": 5.838}, "sites": [["Rb", "3c", 0.2962, 0, 0], ["Rb", "3c", 0.5453, 0, 0.4549], ["O", "2b", "1/3", "2/3", 0.1616], ["Se", "1a", 0, 0, 0.5098]], "relaxed_in": "r²SCAN+rVV10", "before_relaxation": {"source": "a calculated one, made by putting other elements into a structure from the Materials Project or the Crystallography Open Database and relaxing it with the learned potential PET-OMat", "space_group": "P31m", "cell": {"a": 7.407, "c": 6.724}, "sites": [["Rb", "3c", 0.3259, 0, 0], ["Rb", "3c", 0.5656, 0, 0.432], ["O", "2b", "1/3", "2/3", 0.1823], ["Se", "1a", 0, 0, 0.5986]]}}, "values": {"formation_energy_eV_per_atom": -1.145, "energy_above_hull_meV_per_atom": 33, "cohesive_energy_eV_per_atom": 2.63, "band_gap_eV": 1.6, "gap_is_direct": false, "least_direct_gap_eV": 1.69, "density_g_per_cm3": 3.82, "volume_Å3_per_atom": 30.16, "magnetic_order": "none", "dimensions_of_bonding": 3, "is_polar": true, "nearest_neighbours_Å": {"Rb–O": 2.74, "Rb–Se": 3.35}, "neighbours": {"Rb1": "2 O at 2.76 Å (100° apart), 4 Rb (1 at 3.22, 1 at 3.67 and 2 at 3.76 Å) and 2 Se at 3.59 and 3.68 Å", "Rb2": "2 O at 2.74 Å (101° apart), 8 Rb (1 at 3.22 and 7 at 3.67 to 3.95 Å) and 2 Se at 3.35 and 4.01 Å", "O": "6 Rb (3 at 2.74 and 3 at 2.76 Å)", "Se": "12 Rb at 3.35 to 4.01 Å"}, "lowest_mixture_of_other_formulas": [{"formula": "Rb2O", "space_group": "Fm-3m", "share_of_atoms": 0.5, "formation_energy_eV_per_atom": -1.123, "structure_is_from": "the Materials Project"}, {"formula": "Rb6OSe2", "space_group": "P-3m1", "share_of_atoms": 0.5, "formation_energy_eV_per_atom": -1.233, "structure_is_by_analogy": true}], "energy_above_that_mixture_meV_per_atom": 33}, "notes_on_the_results": {"notes": ["DFT reaches this structure both by itself and after a learned potential has taken the relaxation's first steps. No distortion of lower symmetry was looked for, except any that an order of spins or orbitals brings, so the crystal may be unstable against one.", "The crystal's relaxation moved far from the starting structure.", "Another structure of this formula, one from Alexandria in space group C2/m, lies 41 meV per atom above the crystal.", "No moments survive from a start with parallel spins.", "The band gap is indirect, from A to Γ. The least direct gap lies at Γ."], "on_the_method": {"known_error": "On compounds with a large volume per atom in our tests, it missed measured formation enthalpies by 0.06 eV per atom and volumes by 1.7% on average. Its competing phases and elements may have used any of our builds. Put on one zero, their energies agreed within 0.13 meV per atom in nine of ten, but about one magnetic run in fifty ended in another state."}}, "run_times": {"relaxation_and_ground_state": ["The learned potential PET-MAD, first guess at the structure, which DFT may not use (9 atoms): 9 s on 4 vCPUs (Intel Xeon).", "r²SCAN+rVV10 single point, 3 runs (9 atoms): from 10 s (175 k-points) to 12 s (36 k-points, spin-polarised) on 4 vCPUs (AMD EPYC), summing to 33 s.", "r²SCAN+rVV10 relaxation, 3 runs (9 atoms): from 9 s (4×4×4 k-mesh, 2 steps) to 14 s (36 k-points, 6 steps) on 4 vCPUs (AMD EPYC), summing to 36 s.", "r²SCAN+rVV10 single point with band energies, 2 runs (9 atoms, 4×4×4 k-mesh): 9 s (bands at 12 k-points) and 15 s (bands at 49 k-points) on 4 vCPUs (AMD EPYC).", "Together these used 6.8 vCPU-minutes."]}}